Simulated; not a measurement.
{"formula": "MnNbVO6", "space_group": "Pca2_1", "property": "electric field gradients and quadrupole couplings", "method": {"name": "r²SCAN+U (U = 1.7 eV on Mn and 1 eV on V)", "program": "dft", "known_error": "In our tests on 74 crystals, none a known magnet or with a U, 83 quadrupole couplings lay typically 10% from the measured ones, but small ones can be far off, and in four salts with nearly degenerate d orbitals Fe's Mössbauer splittings were mostly 1.6 to 3 times too large."}, "notes": ["The gradients are for atoms at rest. Vzz is the tensor's principal value of largest size. A coupling is the size of eQVzz/h, for the isotope's tabulated quadrupole moment Q (Stone, IAEA, INDC(NDS)-0833, 2021). A site's number counts its element's sites in the structure's order.", "The gradients are those of the magnetic state, whose order, uneven filling of the orbitals or slight distortion can give a site a gradient or an asymmetry that the structure's symmetry forbids. Where it makes a site's atoms differ, the largest is given. An NQR line leaves out the hyperfine field of that order, which would split it.", "The remaining notes are on the crystal's structure and ground state.", "In our tests on oxides of divalent Mn or Ni, the gap in r²SCAN with a U was mostly too narrow, by up to 1.8 eV.", "r²SCAN+U can choose the wrong magnetic order, or give one to a crystal that really has none."], "caution": "Some of these results are doubtful; see the notes after them.", "values": {"sites": {"Mn": {"Vzz_1e21_V_per_m2": 1.77, "asymmetry": 0.09, "isotope": "55Mn", "quadrupole_coupling_size_MHz": 14.1, "highest_NQR_line_MHz": 4.23}, "Nb": {"Vzz_1e21_V_per_m2": 8.2, "asymmetry": 0.28, "Vzz_axis": "at 45° to its shortest bond (to O)", "isotope": "93Nb", "quadrupole_coupling_size_MHz": 63.4, "highest_NQR_line_MHz": 10.5}, "V": {"Vzz_1e21_V_per_m2": 3.82, "asymmetry": 0.48, "isotope": "51V", "quadrupole_coupling_size_MHz": 4.8, "highest_NQR_line_MHz": 1.0}, "O1": {"Vzz_1e21_V_per_m2": 3.42, "asymmetry": 0.95, "isotope": "17O", "quadrupole_coupling_size_MHz": 2.12, "highest_NQR_line_MHz": 0.564}, "O2": {"Vzz_1e21_V_per_m2": -2.73, "asymmetry": 0.37, "isotope": "17O", "quadrupole_coupling_size_MHz": 1.69, "highest_NQR_line_MHz": 0.495}, "O3": {"Vzz_1e21_V_per_m2": -3.11, "asymmetry": 0.67, "isotope": "17O", "quadrupole_coupling_size_MHz": 1.92, "highest_NQR_line_MHz": 0.538}, "O4": {"Vzz_1e21_V_per_m2": 1.44, "asymmetry": 0.88, "isotope": "17O", "quadrupole_coupling_size_MHz": 0.891, "highest_NQR_line_MHz": 0.24}, "O5": {"Vzz_1e21_V_per_m2": -2.75, "asymmetry": 0.68, "isotope": "17O", "quadrupole_coupling_size_MHz": 1.7, "highest_NQR_line_MHz": 0.475}, "O6": {"Vzz_1e21_V_per_m2": -3.05, "asymmetry": 0.55, "isotope": "17O", "quadrupole_coupling_size_MHz": 1.89, "highest_NQR_line_MHz": 0.538}}}, "structure": {"cell": {"a": 5.678, "b": 14.094, "c": 4.964}, "sites": [["Mn", "4a", 0.0657, 0.2371, 0], ["Nb", "4a", 0.0604, 0.592, 0.0067], ["V", "4a", 0.0702, 0.9177, 0.9932], ["O", "4a", 0.1075, 0.9958, 0.6443], ["O", "4a", 0.1234, 0.1581, 0.355], ["O", "4a", 0.1282, 0.5057, 0.3312], ["O", "4a", 0.1393, 0.3242, 0.6607], ["O", "4a", 0.1497, 0.6569, 0.6841], ["O", "4a", 0.1559, 0.855, 0.2842]], "relaxed_in": "r²SCAN+U (U = 1.7 eV on Mn and 1 eV on V)", "starting_structure": "a calculated one from the Open Quantum Materials Database"}, "ground_state": {"method": "r²SCAN+U", "program": "dft", "energy_above_hull_meV_per_atom": 11, "magnetic_order": "ferromagnetic", "kind_of_order_is_decided_in_this_method": false}, "notes_on_the_results": {"notes": ["By Löwdin's projections, Nb's d orbitals hold 3.03 electrons, and dxy + dx²−y² − (dxz + dyz)/2 − dz² is +0.03, with z along the axis of Vzz. These counts move charge from anions to cations, so they compare only between sites with like neighbours, and to about 0.03 electron. A positive imbalance makes Vzz more positive, but uneven p orbitals, which aren't counted, often outweigh it.", "Where the asymmetry is near 1, Vzz's sign and axis say little.", "The remaining notes are on the crystal's structure and ground state.", "The magnetic order is undecided, since the lowest states are too close to rank with confidence."]}, "run_times": {"this_property": ["r²SCAN+U single point with electric field gradients (36 atoms, 100 k-points, spin-polarised): 86 s on 16 vCPUs (AMD EPYC).", "r²SCAN+U single point (36 atoms, 100 k-points, spin-polarised): 98 s on 16 vCPUs (AMD EPYC).", "Together these used 49 vCPU-minutes."]}}